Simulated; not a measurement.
{"step": "SiCl* + H* → HCl* + Si*", "face": "TaSi₂(10-12)", "about": "Part of a network of reactions for the thermal atomic layer deposition of TaSi2 on itself. The slab was cut from the crystal at rev-vdW-DF2's lattice (a = 4.800, c = 6.586 Å), and is 7.6 Å thick, with its lowest 52% of atoms held and Si outermost. In rev-vdW-DF2 it had the lowest surface energy of 24 endings of 6 low-index faces that aren't polar, each in its smallest cell, at chemical potentials midway between those of the film's equilibria with its two neighbouring solids. In rev-vdW-DF2's tests of this slab with Cl, CO and an adatom, a finer k-mesh than the energies' moved an energy of adsorption by up to 0.009 eV (0.6%), a wider cell (where the site was the same) by 0.01 eV (0.7%), and more held layers by 0.06 eV (3.8%), where the percentages are of those energies' mean size.", "method": "Plane-wave PAW DFT in our DFT code. rev-vdW-DF2 made the structures and vibrations, from starts that learned potentials proposed, and r²SCAN+rVV10, optB88-vdW and RPBE are single points on those structures. optB88-vdW is close kin to rev-vdW-DF2, so their agreement shows little, and RPBE has no dispersion, so it binds large fragments too weakly. A star marks what is adsorbed. Each fragment is alone in its cell on a clean face, where a film that grows is crowded and rough. Energies are electronic, with no zero-point energy unless they say so. The slab is Ta27Si60, with its lowest 45 atoms held, in a cell of 1.53 nm² by 25 Å, with a dipole correction. Its k-mesh is 2×2 shifted for structures and 3×3 shifted for energies, which are extrapolated from a Gaussian smearing of 0.2 eV. Each energy had a search for lower electronic states. rev-vdW-DF2's also tested for a magnet, and the other methods have spin only where it found one. Wavenumbers are with the slab held still, so by the reduced mass the stretch of a bond to one of its atoms is too low, by up to about half where that atom is much the lighter. Reactants and products are each at their lowest found, and apart, from runs that aren't among those timed here. Atoms count as bonded within 1.22 times the sum of their covalent radii plus 0.1 Å, and hollows of different stacking aren't told apart.", "search": "The learned potential PET-MAD began 18 scans and 40 guesses with the bonds half made, and refined the lowest, which it also tried at 24 other places. Another learned potential climbed from 32 copies of the lowest tops. DFT tried 4 of the lowest paths, and a lower one may exist. Moves between sites and conformers are taken to be faster than the step. One calculator jumped between all these structures, which is the likely cause of any warning on its trajectory's energy.", "known_errors": ["Against 15 barriers of small molecules on Ru, Rh, Ir and NiAl, derived from measurements (three are those of functionals that match molecular beams, one of them RPBE), the mean absolute error was 0.41 eV (46% of the mean size) in rev-vdW-DF2, 0.50 (55%) in r²SCAN+rVV10, 0.35 (39%) in optB88-vdW and 0.16 (18%) in RPBE. On average rev-vdW-DF2 put the 7 from the gas 0.56 eV (77%) too low, the 5 splittings on the surface 0.29 eV (31%) too low and the 3 recombinations 0.28 eV (22%) too high. In rev-vdW-DF2, 29 differences between them of over 0.2 eV (0.87 on average) were 58% off, and 86% had the right sign. So rev-vdW-DF2 missed our pass mark (0.2 eV and 25%, with differences under 50% off and 85% right in sign). RPBE met it. Trends between faces are barely tested. No measured case had a halogen, a precursor or a large ligand, or was on Mo or a silicide.", "A random 162 steps were searched again on PET-MAD alone, about three times as hard and from another seed. In rev-vdW-DF2 its top was over 0.1 eV lower (about 14% of a typical barrier) in 24, and that much higher in 11. Only 10 of the lower ones were converged saddles that lead to the products, and those were at most 0.5 eV lower.", "As a test of the program alone, VASP made r²SCAN+rVV10 single points on the same structures for 1099 steps of smaller fragments without spin. Its barriers differed from our DFT code's by a mean 0.004 eV (0.6% of their mean size), and by at most 0.03."], "outcome": "The top is a saddle that was converged on DFT's forces, with a negative curvature along its mode. DFT relaxations from its two sides gave the structures before and after it. Those could stop at 0.05 eV/Å, so either may be a shelf and no true minimum.", "top_above_the_reactants_eV": {"rev-vdW-DF2": 1.78, "r²SCAN+rVV10": 1.99, "optB88-vdW": 1.79, "RPBE": 1.74, "range": "0.25 eV, 14% of their mean size (0.21 eV without RPBE)"}, "reaction_energy_eV": {"rev-vdW-DF2": 1.36, "r²SCAN+rVV10": 1.56, "optB88-vdW": 1.25, "RPBE": 1.15, "range": "0.41 eV, 31% of their mean size (0.31 eV without RPBE)", "signs": "agree"}, "rates": {"about": "By transition-state theory, at kT/h over the highest in free energy of the top and the two sides, with no tunnelling, diffusion or count of equivalent paths. Where two fragments meet, a constant is per site, and is to be multiplied by both coverages. The adsorbate's atoms vibrate harmonically on a rigid slab, with imaginary modes and those under 50 cm⁻¹ raised to that, which understates the entropy of what is loosely bound.", "°C": [200, 300, 400], "forward": {"rev-vdW-DF2_zero_point_change_to_the_top_eV": -0.03, "rev-vdW-DF2_prefactor_over_the_top_at_300_°C_per_s": "1.1e+13", "log10_rate_constant_per_s": {"rev-vdW-DF2": [-5.6, -2.3, 0.0], "r²SCAN+rVV10": [-7.9, -4.2, -1.6], "optB88-vdW": [-5.7, -2.4, -0.1], "RPBE": [-5.2, -1.9, 0.3], "range": [2.7, 2.3, 1.9], "range_without_RPBE": [2.3, 1.9, 1.6]}}, "backward": {"rev-vdW-DF2_zero_point_change_to_the_top_eV": -0.02, "rev-vdW-DF2_prefactor_over_the_top_at_300_°C_per_s": "5.8e+11", "log10_rate_constant_per_s": {"rev-vdW-DF2": [7.6, 8.3, 8.8], "r²SCAN+rVV10": [7.4, 8.1, 8.7], "optB88-vdW": [6.3, 7.3, 7.9], "RPBE": [5.7, 6.8, 7.5], "range": [1.9, 1.5, 1.3], "range_without_RPBE": [1.3, 1.0, 0.9]}}}, "in_rev-vdW-DF2": {"apart": {"SiCl*": "Si to 2 Si and 2 Ta", "H*": "H to 1 Si and 1 Ta", "HCl*": "no bond to the slab", "Si*": "Si to 3 Si and 1 Ta"}, "along_the_path": {"before": {"eV_against_the_top_on_the_structures_mesh": -1.67, "parting_Si1–Cl2_Å": 2.08, "forming_Cl2–H3_Å": 3.26, "bonded": "Si to 2 Si and 2 Ta; H to 1 Si"}, "top": {"eV_against_the_top_on_the_structures_mesh": 0.0, "parting_Si1–Cl2_Å": 2.9, "forming_Cl2–H3_Å": 1.37, "bonded": "Si to 3 Si and 2 Ta"}, "after": {"eV_against_the_top_on_the_structures_mesh": -0.01, "parting_Si1–Cl2_Å": 3.28, "forming_Cl2–H3_Å": 1.33, "bonded": "Si to 3 Si and 2 Ta"}}, "at_the_top": {"bonds_to_the_slab_Å": {"Si1–Si(s)": [2.35, 2.41, 2.79], "Si1–Ta(s)": [2.63, 2.77]}, "own_bonds_Å": {"Cl2–H3": 1.37}, "bader_charge_e": -0.25, "bader_charges_e": {"Si1": -0.15, "Cl2": -0.34, "H3": 0.25}, "work_function_eV": {"clean": 4.94, "with_it": 4.95}, "d_band_centre_of_the_bonded_atoms_when_clean_eV": 0.59, "largest_move_of_a_slab_atom_Å": 0.24, "wavenumbers_cm-1": "34i 37 75 209 229 286 426 563 1778", "structure_Å": "Si1 0.00 0.00 0.30; Cl2 -1.40 -1.08 2.59; H3 -1.53 -2.04 1.63; Si(s) 0.51 0.42 -2.41; Ta(s) -1.92 -0.66 -1.59; Ta(s) 1.07 -1.84 -1.24; Si(s) -1.23 1.87 -0.60; Si(s) 2.14 0.69 -0.36"}}, "run_times": ["a search for a fragment's poses with the learned potential PET-MAD (89 atoms): 236 s on 16 vCPUs (AMD EPYC).", "a search for a step's saddles with the learned potential PET-MAD (90 atoms): 1,728 s on 16 vCPUs (AMD EPYC).", "rev-vdW-DF2 search for a saddle and its ends in our DFT code, with the learned potential PET-MAD choosing the steps, 2 runs (90 atoms): 662 to 1,109 s each on 16 vCPUs (AMD EPYC).", "rev-vdW-DF2 relaxation of a slab in our DFT code (87 atoms): 36 s on 16 vCPUs (AMD EPYC).", "rev-vdW-DF2 single point on a slab in our DFT code, with a search for lower electronic states, 3 runs (87 to 90 atoms): 24 to 414 s each on 16 vCPUs (AMD EPYC).", "r²SCAN+rVV10 single point on a slab in our DFT code, with a search for lower electronic states, 2 runs (87 to 90 atoms): 135 to 169 s each on 16 vCPUs (AMD EPYC).", "optB88-vdW single point on a slab in our DFT code, with a search for lower electronic states, 2 runs (87 to 90 atoms): 43 to 68 s each on 16 vCPUs (AMD EPYC).", "RPBE single point on a slab in our DFT code, with a search for lower electronic states, 2 runs (87 to 90 atoms): 48 to 86 s each on 16 vCPUs (AMD EPYC).", "searches for saddles and their ends with a learned potential, and not DFT (90 atoms): 40 s on one shared H100.", "rev-vdW-DF2 force constants of an adsorbate by finite differences in our DFT code (90 atoms): 330 s on 16 vCPUs (AMD EPYC)."]}